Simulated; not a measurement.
{"formula": "Sc3Si", "space_group": "Pnma", "property": "magnetic ground state among collinear orders", "method": {"name": "r²SCAN", "program": "dft", "known_error": "On metals with no moment on V to Ni or in an f shell in our tests, it told rightly whether a magnet has a net moment or is an antiferromagnet in 4 of 7, gave moments to 7 of 18 that have no magnetic order, and made weak magnets' moments several times too large. Its competing phases and elements may have used any of our builds. Put on one zero, their energies agreed within 0.13 meV per atom in nine of ten, but about one magnetic run in fifty ended in another state."}, "notes": ["The moments are spins alone, and a site's is that within a sphere whose radius is about 0.4 of its atom's shortest bond.", "A label such as Sc1 counts that element's sites, in the structure's order.", "r²SCAN can give a metal moments that are too large, or that the real one lacks, and can choose the wrong order."], "caution": "Some of these results are doubtful; see the notes after them.", "structure": {"cell": {"a": 7.218, "b": 8.44, "c": 5.744}, "sites": [["Sc", "4c", 0.0319, 0.25, 0.117], ["Sc", "8d", 0.1759, 0.0536, 0.6531], ["Si", "4c", 0.3803, 0.25, 0.9339]], "relaxed_in": "r²SCAN", "starting_structure": "a calculated one from the Alexandria database"}, "values": {"magnetic_order": "antiferromagnetic", "kind_of_order_is_decided_in_this_method": true, "net_moment_μB_per_formula_unit": 0.0, "site_moments_μB": {"Sc1": [0.19, -0.19, 0.12, -0.12], "Sc2": [0.34, -0.34, 0.07, -0.07], "Si": [0.03, -0.03]}, "list_of_orders": [{"order": "the ground state's order (spins opposed in none of the Sc2–Sc2 pairs at 3.22 Å, none at 3.33 Å, all of the Sc1–Sc2 pairs at 3.44 Å and all of the Sc2–Sc2 pairs at 4.79 Å)", "energy_meV_per_magnetic_atom": -3.8}, {"order": "spins opposed in none of the Sc2–Sc2 pairs at 3.22 Å, none at 3.33 Å, all of the Sc1–Sc2 pairs at 3.44 Å and 1/3 of the Sc2–Sc2 pairs at 4.79 Å", "energy_meV_per_magnetic_atom": -0.7}, {"order": "parallel spins", "energy_meV_per_magnetic_atom": 0}]}, "ground_state": {"method": "r²SCAN", "program": "dft", "energy_above_hull_meV_per_atom": 47}, "notes_on_the_results": {"notes": ["By their coarse meshes of k-points, the list's energies can be several meV off.", "Spins are parallel out to 3.33 Å, and opposed in all of the Sc1–Sc2 pairs at 3.43 Å and in all of the Sc1–Sc1 pairs at 4.45 Å. The spins form (101) layers 1.3 to 1.6 Å apart, three up and three down.", "This is the lowest state found from 14 collinear starts. The list's distances and energies, per magnetic atom, are from rougher runs with fewer k-points, on the structure relaxed from parallel spins. With the two compared states relaxed and with the full k-points, this state lies 5.2 meV per magnetic atom below parallel spins. The list leaves out further states, from +8.9 up. The atoms that count as magnetic here are half of the Sc.", "In its magnetic order, a distortion shifts atoms by up to 0.02 Å, which is averaged out in the structure that is given."]}}